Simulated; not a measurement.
{"formula": "SrTiVO5", "space_group": "C2/c", "property": "surface energy and work function", "of": {"face": "(1 0 0)", "termination": "O, with O at 0.59 Å and SrTiVO at 1.17 Å beneath it as cut"}, "method": {"name": "r²SCAN on a slab", "program": "dft", "known_error": "In our r²SCAN tests on four faces of Fe and Ni, work functions were 0.25 to 1.0 eV too low, and Fe's mean surface energy matched measurement; other magnets' are untested."}, "notes": ["The slab was started in the crystal's magnetic order, and no other was tried at the face.", "The surface stress is rough: in our test on one face of a metal, it went from 0.8 to 1.9 N/m with the mesh and the thickness.", "The moments are sizes, for each element's outermost atoms, however deep those lie. Each is within a sphere whose radius is about 0.4 of its atom's shortest bond, so a change in that bond at the face changes the value by that alone.", "The cut breaks 6.0 Sr–O (2.55 Å) and 6.0 Ti–O (2.04 Å) bonds per nm², for the two new faces together.", "In r²SCAN+U (U = 1.4 eV on Ti and 1 eV on V) the crystal has a gap of 0.36 eV. Here it's relaxed and cut without the U, which our slabs keep only for closed shells, or for magnets with a clear gap. The slab's d or f electrons may still have settled in other orbitals than the crystal's, which isn't checked directly.", "The slab's atoms weren't shaken in DFT, so any distortion that orders the orbitals at the face may have been missed. In our tests with a U on six faces whose ions have a choice of orbitals, shaking lowered two surface energies, by 12 and 23%.", "The slab is bare and stoichiometric. A learned potential (PET-OMat) chose its cut and starting positions, from which r²SCAN relaxed it. A reconstruction may have been missed, and no other thickness was tried.", "The remaining notes are on the crystal's structure and ground state.", "Without a U, r²SCAN can turn an insulating oxide or halide with moments into a metal.", "r²SCAN can give a metal moments that are too large, or that the real one lacks, and can choose the wrong order."], "caution": "The crystal's structure or ground state is in some doubt; see the notes after the results.", "structure": {"cell": {"a": 6.714, "b": 9.227, "c": 7.216, "beta": 111.97}, "sites": [["Sr", "4e", 0, 0.3265, 0.25], ["Ti", "4a", 0, 0, 0], ["V", "4e", 0, 0.682, 0.25], ["O", "4e", 0, 0.059, 0.25], ["O", "8f", 0.0922, 0.2016, 0.6012], ["O", "8f", 0.1875, 0.4382, 0.9175]], "relaxed_in": "r²SCAN", "starting_structure": "a calculated one from the Alexandria database", "slab": {"atoms": 64, "thickness_A": 12.5, "surface_cell": {"a": 7.22, "b": 9.23, "gamma": 90.0}}}, "values": {"surface_energy_J_per_m2": 0.45, "work_function_eV": 3.89, "tensile_surface_stress_averaged_over_directions_N_per_m": 1.9, "outer_atoms_move_out_from_slab_middle_A": {"O": -0.14}, "moment_within_spheres_of_topmost_atoms_μB": {"V": 0.55}, "their_moment_within_spheres_in_the_crystal_μB": {"V": 0.65}}, "ground_state": {"method": "r²SCAN", "program": "dft", "energy_above_hull_meV_per_atom": 53, "magnetic_order": "ferromagnetic", "kind_of_order_is_decided_in_this_method": false}, "notes_on_the_results": {"notes": ["The slab has a gap of 0.17 eV, at whose middle the Fermi level is taken.", "The remaining notes are on the crystal's structure and ground state.", "The magnetic order is undecided, since the lowest states are too close to rank with confidence.", "The gap depends on the order: in r²SCAN and on the same k-points, another state, with opposed spins and no net moment, has a gap of 0.23 eV."]}, "run_times": {"this_property": ["The learned potential PET-OMat, first guess at the structure, which DFT may not use (16 atoms): 16 s on 4 vCPUs (AMD EPYC).", "The learned potential PET-OMat, screening and relaxations of candidate slabs, 3 runs (at most 96 atoms): from 2.4 min (1 face) to 7.9 min (14 faces) on 16 vCPUs, summing to 13 min.", "r²SCAN relaxation in a fixed cell, 5 runs (spin-polarised, cell with vacuum): from 4.9 min (64 atoms, 20 k-points, 7 steps) to 13 min (64 atoms, 28 k-points, 8 steps) on 16 vCPUs (Intel Xeon), summing to 41 min.", "r²SCAN single point, 8 runs (spin-polarised): from 95 s (16 atoms, 1,008 k-points) to 11 min (64 atoms, 50 k-points, cell with vacuum) on 16 vCPUs (Intel Xeon), summing to 40 min.", "r²SCAN single point with band energies, 2 runs (64 atoms, spin-polarised, cell with vacuum): 4.5 min (48 k-points, bands at 14 k-points) and 9.4 min (50 k-points, bands at 22 k-points) on 16 vCPUs (Intel Xeon).", "Together these used 29 vCPU-hours.", "These runs were for 5 cuts of its faces together."]}}